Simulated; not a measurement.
{"formula": "SrNi4Sn6", "space_group": "I-42m", "property": "relaxed structure and formation energy", "method": {"name": "r²SCAN", "program": "dft", "known_error": "On alloys and other crystals with few anions or none in our tests, it missed measured formation enthalpies by 0.05 eV per atom and volumes by 1.5% on average. Its competing phases and elements may have used any of our builds. Put on one zero, their energies agreed within 0.13 meV per atom in nine of ten, but about one magnetic run in fifty ended in another state."}, "notes": ["A learned potential took the relaxation's first steps, and DFT finished it. No distortion of lower symmetry was looked for, except any that an order of spins or orbitals brings, so the crystal may be unstable against one.", "The values with spin–orbit coupling rest on a further run, with no atom moved. All the others leave it out.", "The hull is built from a list of measured and predicted phases of these elements, in the same method. Most of those were relaxed by a learned potential and then loosely by DFT, which in a few left the potential's cell as it was.", "In our tests the cohesive energies of 22 transition metals missed by 0.4 eV per atom on average, and a compound carries its elements' errors in proportion.", "The states at the Fermi level are averaged over about 0.1 eV.", "A label such as Sn1 counts that element's sites, in the structure's order.", "The formation energy is relative to fcc Sr (ferromagnetic in r²SCAN, unlike the real metal; the moments lower that metal by about 8 meV per Sr atom), ferromagnetic fcc Ni and grey Sn.", "Our list of phases has no other structure of this formula, so none was compared.", "r²SCAN puts grey tin, the reference for Sn, about 0.1 eV per atom too far below white tin, the metal (against the real difference in Mehl et al., arXiv:2010.07168). So a metal's formation energy can be about 0.1 eV too high for each Sn atom, as our fit to measured intermetallics also finds, with a wide scatter. That changes its energy above the hull only where elemental Sn is a competing phase."], "values": {"formation_energy_eV_per_atom": -0.223, "energy_above_hull_meV_per_atom": 95, "cohesive_energy_eV_per_atom": 3.86, "band_gap_eV": 0.0, "states_at_fermi_level_per_eV_per_atom": 0.54, "unenhanced_sommerfeld_coefficient_mJ_per_K2_per_mol_of_atoms": 1.27, "density_g_per_cm3": 7.83, "volume_Å3_per_atom": 19.94, "magnetic_order": "none", "formation_energy_with_spin_orbit_eV_per_atom": -0.221, "band_gap_with_spin_orbit_eV": 0.0, "states_at_fermi_level_with_spin_orbit_per_eV_per_atom": 0.54, "dimensions_of_bonding": 3, "is_polar": false, "nearest_neighbours_Å": {"Ni–Sn": 2.51, "Sr–Ni": 3.36}, "neighbours": {"Sr": "4 Ni at 3.36 Å and 12 Sn (4 at 3.37, 4 at 3.41 and 4 at 3.54 Å)", "Ni": "6 Sn (1 at 2.51, 2 at 2.63 and 3 at 2.68 Å), 2 Ni at 2.71 Å and 1 Sr at 3.36 Å [1 more Ni at 3.11 Å]", "Sn1": "4 Ni at 2.68 Å, 4 Sn at 3.11 Å and 2 Sr at 3.41 Å", "Sn2": "4 Ni (1 at 2.51, 2 at 2.63 and 1 at 2.68 Å), 2 Sn at 3.11 Å and 2 Sr at 3.37 and 3.54 Å"}, "lowest_mixture_of_other_formulas": [{"formula": "NiSn", "space_group": "P6_3/mmc", "share_of_atoms": 0.727, "formation_energy_eV_per_atom": -0.21}, {"formula": "SrSn2", "space_group": "P6_3mc", "share_of_atoms": 0.273, "formation_energy_eV_per_atom": -0.604, "structure_is_by_analogy": true}], "energy_above_that_mixture_meV_per_atom": 95}, "structure": {"cell": {"a": 6.819, "c": 9.433}, "sites": [["Sr", "2a", 0, 0, 0], ["Ni", "8i", 0.161, 0.161, 0.416], ["Sn", "4c", 0, 0.5, 0], ["Sn", "8i", 0.1886, 0.1886, 0.699]], "relaxed_in": "r²SCAN", "before_relaxation": {"source": "a calculated one from the Open Quantum Materials Database", "space_group": "I-42m", "cell": {"a": 6.864, "c": 9.525}, "sites": [["Sr", "2a", 0, 0, 0], ["Ni", "8i", 0.1657, 0.1657, 0.4219], ["Sn", "4c", 0, 0.5, 0], ["Sn", "8i", 0.1831, 0.1831, 0.7039]]}}, "notes_on_the_results": {"notes": ["No lower state came from starting with parallel or opposed spins."]}, "run_times": {"relaxation_and_ground_state": ["The learned potential PET-OMat, first guess at the structure, which DFT may not use (11 atoms): 6 s on 4 vCPUs (AMD EPYC).", "r²SCAN single point, 7 runs (11 atoms): from 13 s (144 k-points, light settings) to 34 s (75 k-points, spin-polarised) on 4 vCPUs (Intel Xeon), summing to 3.1 min.", "r²SCAN single point, 4 runs (spin-polarised, light settings): from 17 s (11 atoms, 144 k-points) to 24 s (22 atoms, 72 k-points) on 16 vCPUs (Intel Xeon), summing to 81 s.", "r²SCAN relaxation (11 atoms, 192 k-points, 5 steps): 19 s on 16 vCPUs (Intel Xeon).", "r²SCAN single point with band energies (11 atoms, 192 k-points, bands at 106 k-points): 22 s on 16 vCPUs (Intel Xeon).", "r²SCAN single point with density of states (11 atoms, 5×5×5 k-mesh, 10×10×10 k-mesh for the density of states): 15 s on 16 vCPUs (Intel Xeon).", "r²SCAN+SOC single point with density of states (11 atoms, 5×5×5 k-mesh, 10×10×10 k-mesh for the density of states): 61 s on 16 vCPUs (Intel Xeon).", "Together these used 66 vCPU-minutes."]}}